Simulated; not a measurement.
{"formula": "CrWO4", "space_group": "Cmmm", "property": "lattice thermal conductivity", "of": {"temperature_K": 300}, "method": {"name": "the phonons' Boltzmann equation with three-phonon, four-phonon and isotope scattering but none by spins, and wave-like tunnelling between branches, on forces from r²SCAN+U", "program": "The DFT code, phono3py 4.13 and FourPhonon 1.3, with our own scripts for the force constants", "known_error": "In our test of r²SCAN near 300 K on 44 crystals that are bonded in three dimensions, it lay typically 13% above single crystals' measured values and 50% above polycrystals', and one in ten was off by a factor of 2. None of those was a metal or a magnet, or held hydrogen."}, "notes": ["Cr and W are ordered here on sites with like surroundings, over which a real sample may mix them at random. The conductivity is the ordered model's. Scattering by disorder is left out, so the disordered alloy's may be several times lower, above all where it mixes unlike masses.", "The conductivity is a mean over directions, for the perfect lattice as it is at 0 K, whether or not that survives to this temperature.", "The force constants were fitted to the forces in 156 randomly displaced supercells, with Born charges found by perturbation theory with PBEsol+U, on the crystal as relaxed in that, with a U of 2.8 eV on Cr and 6.2 eV on W.", "The forces are those of the ferromagnetic state that was calculated, at 0 K. Heat that the spins carry is left out, and so is their scattering of phonons. That scattering would lower the lattice's part, above all where the spins are disordered. In our test at 300 K, MnF₂, MnO and MnTe, and NiO and Fe₂O₃ with a U, came out at 0.7 to 1.4 times their measured conductivities, but Cr₂O₃ at 3.4 times.", "The strongest bonds set the cubic forces' share, which says little of a loosely held atom.", "The carriers' medians are weighted by the heat that each mode carries, and that of the free path needn't be the product of the other two. These medians follow whichever modes still carry the heat, so more scattering can raise them.", "The carriers' speed along a direction is only its part that way, and the figures that name no direction are of the mean.", "Branches are counted from the lowest at each wavevector.", "The phonons' mesh has 2,142 wavevectors, and a listed mode's share of the heat is that of all its equivalent wavevectors together. The modes nearest Γ also stand for the longer waves that the mesh misses, so their shares, and those of the lowest frequencies, depend on the mesh.", "Tunnelling between branches is in the conductivity, and is left out of the shares of the heat and of the medians.", "The grains' walls are taken to scatter every phonon. The values by axis within one grain have the bulk crystal's tunnelling.", "An element's sites are numbered in the order in which the structure lists them.", "The heat capacity and the diffusivity too are the vibrations' alone.", "Wavevectors q are in the reciprocal axes of the conventional cell.", "The values leave out spin–orbit coupling.", "The remaining notes are on the crystal's structure and ground state.", "The gap in r²SCAN+U may be too narrow, but a U on Mo or W can also open a gap in a crystal that is really a metal.", "The magnetic orders were compared without spin–orbit coupling, which is strong on W, and can change which is lowest.", "r²SCAN+U can choose the wrong magnetic order, or give one to a crystal that really has none."], "caution": "The crystal's structure or ground state is in some doubt; see the notes after the results.", "values": {"conductivity_W_per_m_K": 40, "conductivity_by_axis_W_per_m_K": {"a": 30, "b": 28, "c": 61}, "isotopically_pure_conductivity_W_per_m_K": 40, "conductivity_in_100_nm_grains_W_per_m_K": 21, "conductivity_by_axis_within_one_100_nm_grain_W_per_m_K": {"a": 15, "b": 13, "c": 34}, "frequency_below_which_heat_is_carried_in_100_nm_grains_cm-1": {"50%": 132, "90%": 312}, "percent_of_heat_by_the_lowest_three_branches_in_100_nm_grains": 71, "lattice_thermal_diffusivity_mm2_per_s": 14, "isochoric_heat_capacity_MJ_per_m3_K": 2.8, "heat_carriers": {"median_free_path_nm": 71, "median_speed_km_per_s": 3.7, "median_lifetime_ps": 18, "percent_of_heat_capacity_that_carries_half_the_heat": 2.3}, "heat_carriers_along_the_best_direction": {"median_speed_km_per_s": 3.5, "median_lifetime_ps": 14, "percent_of_heat_capacity_that_carries_half_the_heat": 2.1}, "heat_carriers_along_the_worst_direction": {"median_speed_km_per_s": 2.6, "median_lifetime_ps": 25, "percent_of_heat_capacity_that_carries_half_the_heat": 0.6}, "frequency_below_which_heat_is_carried_cm-1": {"50%": 100, "90%": 254}, "percent_of_heat_by_frequency_cm-1": {"0 to 50": 18, "50 to 100": 31, "100 to 150": 24, "150 to 200": 10, "200 to 250": 7, "250 to 300": 4, "300 to 350": 3, "over 350": 3}, "percent_of_heat_by_branch": {"1": 29, "2": 27, "3": 27, "4": 4, "5": 4, "6": 2, "7 to 18": 7}, "modes_that_carry_the_most_heat": [{"branch": 1, "at": "q = (0, 0, 1/17)", "equivalent_wavevectors": 2, "frequency_cm-1": 25, "speed_km_per_s": 3.9, "lifetime_ps": 440, "percent_of_heat": 1.9}, {"branch": 1, "at": "q = (1/9, 1/7, 1/17)", "equivalent_wavevectors": 8, "frequency_cm-1": 43, "speed_km_per_s": 3.7, "lifetime_ps": 150, "percent_of_heat": 1.9}, {"branch": 3, "at": "q = (0, 0, 1/17)", "equivalent_wavevectors": 2, "frequency_cm-1": 50, "speed_km_per_s": 8.0, "lifetime_ps": 110, "percent_of_heat": 1.8}, {"branch": 1, "at": "q = (1/9, 0, 1/17)", "equivalent_wavevectors": 4, "frequency_cm-1": 29, "speed_km_per_s": 3.6, "lifetime_ps": 270, "percent_of_heat": 1.6}, {"branch": 2, "at": "q = (0, 1/7, 0)", "equivalent_wavevectors": 2, "frequency_cm-1": 27, "speed_km_per_s": 3.5, "lifetime_ps": 370, "percent_of_heat": 1.5}, {"branch": 3, "at": "q = (1/9, 1/7, 0)", "equivalent_wavevectors": 4, "frequency_cm-1": 59, "speed_km_per_s": 6.3, "lifetime_ps": 69, "percent_of_heat": 1.4}, {"branch": 3, "at": "q = (1/9, 0, 0)", "equivalent_wavevectors": 2, "frequency_cm-1": 48, "speed_km_per_s": 8.1, "lifetime_ps": 77, "percent_of_heat": 1.2}, {"branch": 1, "at": "q = (0, 1/7, 0)", "equivalent_wavevectors": 2, "frequency_cm-1": 19, "speed_km_per_s": 2.6, "lifetime_ps": 510, "percent_of_heat": 1.1}], "heat_capacity_weighted_anharmonic_linewidth_percent_of_frequency": 0.89, "cubic_forces_at_classical_thermal_displacements_percent_of_harmonic": 13, "four_phonon_percent_of_heat_carrying_phonons_scattering": 3, "tunnelling_percent_of_conductivity": 1}, "structure": {"cell": {"a": 6.367, "b": 6.48, "c": 3.109}, "sites": [["Cr", "2a", 0, 0, 0], ["W", "2c", 0.5, 0, 0.5], ["O", "4h", 0.1997, 0, 0.5], ["O", "4i", 0, 0.305, 0]], "relaxed_in": "r²SCAN+U (U = 1 eV on Cr and 3 eV on W)", "starting_structure": "a calculated one from the Materials Project"}, "ground_state": {"method": "r²SCAN+U", "program": "dft", "energy_above_hull_meV_per_atom": 0, "magnetic_order": "ferromagnetic"}, "notes_on_the_results": {"notes": ["The conductivity would be 4% higher without four-phonon scattering, and 2% lower in the relaxation-time approximation.", "Our own correction for the longest sound waves, which phono3py's mesh samples poorly, gives 9% of the conductivity.", "By the fitted force constants, the lowest optical mode at Γ is 130 cm⁻¹, moving the atoms mostly along c, with 37% of its kinetic energy on Cr, 35% on W and 28% on O (27% on O1); and the lowest mode of the waves that double the cell, at q = (1/2, 1/2, 0), is 69 cm⁻¹, moving the atoms mostly along c, with 95% of its kinetic energy on W.", "A separate calculation of its harmonic spectrum, by frozen waves, found no imaginary mode at its own wavevectors.", "The remaining notes are on the crystal's structure and ground state.", "The gap depends on the magnetic order: on the k-points of the final runs in r²SCAN+U, an order with opposed spins at +12.1 meV per Cr or W atom has a gap about 0.5 eV wider than the given order's.", "A U works against bonds between atoms of Mo or W, and favours moments in their place: in our tests with r²SCAN, it removed the pairs of MoO₂'s measured structure, and took the real La₂Mo₂O₇ from 9 to 67 meV per atom above the hull. Here such atoms have moments and lie near enough to bond, so those moments, the structure and any gap may be false, and the crystal may seem more stable than it is."]}, "run_times": {"this_property": ["Drawing of randomly displaced supercells: 1 s on 4 vCPUs (AMD EPYC).", "r²SCAN+U single point, 110 runs (spin-polarised): from 11 s (24 atoms, 24 k-points) to 42 s (30 atoms, 48 k-points) on 16 vCPUs (AMD EPYC), summing to 33 min.", "r²SCAN+U single point, 50 runs (spin-polarised): from 20 s (18 atoms, 3×3×3 k-mesh) to 34 s (24 atoms, 18 k-points) on 4 vCPUs (AMD EPYC), summing to 25 min.", "PBEsol+U single point, 6 runs (6 atoms, spin-polarised): from 4 s (72 k-points, light settings) to 10 s (576 k-points) on 4 vCPUs (AMD EPYC), summing to 39 s.", "PBEsol+U search for the lowest filling of the orbitals, 2 runs (6 atoms, 54 k-points, spin-polarised, light settings): 3 to 15 s each on 4 vCPUs (AMD EPYC).", "PBEsol+U relaxation (6 atoms, 300 k-points, spin-polarised, 5 steps): 13 s on 4 vCPUs (AMD EPYC).", "PBEsol+U single point with band energies, 2 runs (6 atoms, 576 k-points, spin-polarised): 11 s (bands at 8 k-points) and 12 s (bands at 283 k-points) on 4 vCPUs (AMD EPYC).", "PBEsol+U DFPT permittivity and Born charges with their ground state (6 atoms, 350 k-points, 1,400-point k-mesh for the field's response in a reduced basis, 2,592-point k-mesh for the sum of the electric susceptibility, spin-polarised): 2.0 min on 16 vCPUs (AMD EPYC).", "phono3py and FourPhonon, phonon Boltzmann transport with three-phonon scattering and randomly sampled four-phonon processes, after a fit of force constants to given forces (6 atoms, 2,142 three-phonon q-points): 6.8 min on 16 vCPUs (AMD EPYC).", "Together these used 13 vCPU-hours."]}}